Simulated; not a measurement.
{"formula": "La2Ga3Ge", "space_group": "Fmmm", "property": "electric field gradients and quadrupole couplings", "method": {"name": "r²SCAN", "program": "dft", "known_error": "In our tests on 74 crystals, 83 quadrupole couplings of various elements lay typically 10% from the measured ones, and within 25% four times in five, though small ones can be far off."}, "notes": ["The gradients are for atoms at rest. Vzz is the tensor's principal value of largest size. A coupling is the size of eQVzz/h, for the isotope's tabulated quadrupole moment Q (Stone, IAEA, INDC(NDS)-0833, 2021). A site's number counts its element's sites in the structure's order."], "caution": "Some of these results are doubtful; see the notes after them.", "values": {"sites": {"La1": {"Vzz_1e21_V_per_m2": 4.16, "asymmetry": 0.79, "isotope": "139La", "quadrupole_coupling_size_MHz": 20.7, "highest_NQR_line_MHz": 4.14}, "La2": {"Vzz_1e21_V_per_m2": 5.22, "asymmetry": 0.53, "isotope": "139La", "quadrupole_coupling_size_MHz": 26.0, "highest_NQR_line_MHz": 5.41}, "Ga1": {"Vzz_1e21_V_per_m2": 2.88, "asymmetry": 0.19, "Vzz_axis": "along c (towards a neighbouring Ge)", "isotope": "69Ga", "quadrupole_coupling_size_MHz": 11.9, "highest_NQR_line_MHz": 5.99}, "Ga2": {"Vzz_1e21_V_per_m2": 3.12, "asymmetry": 0.27, "Vzz_axis": "towards a neighbouring Ge", "isotope": "69Ga", "quadrupole_coupling_size_MHz": 12.9, "highest_NQR_line_MHz": 6.53}, "Ge": {"Vzz_1e21_V_per_m2": -5.62, "asymmetry": 0.06, "isotope": "73Ge", "quadrupole_coupling_size_MHz": 26.6, "highest_NQR_line_MHz": 4.43}}}, "structure": {"cell": {"a": 8.517, "b": 8.986, "c": 14.745}, "sites": [["La", "8f", 0.25, 0.25, 0.25], ["La", "8h", 0, 0.2464, 0], ["Ga", "8i", 0, 0, 0.3344], ["Ga", "16n", 0.2477, 0, 0.417], ["Ge", "8i", 0, 0, 0.1672]], "relaxed_in": "r²SCAN", "starting_structure": "a calculated one from the Alexandria database"}, "ground_state": {"method": "r²SCAN", "program": "dft", "energy_above_hull_meV_per_atom": 0, "magnetic_order": "none"}, "notes_on_the_results": {"notes": ["By Löwdin's projections, Ga1's p orbital along the axis of Vzz holds 0.70 electrons, and the two across it 0.83 each on average; Ga2's p orbital along the axis of Vzz holds 0.70 electrons, and the two across it 0.82 each on average. These counts move charge from anions to cations, so they compare only between sites with like neighbours, and to about 0.03 electron. In our tests an imbalance of under 0.2 electron followed the gradient poorly.", "At La1, La2 and Ge, a coarser mesh of k-points may change the gradient by up to a quarter, or by 0.04 × 10²¹ V/m² where it is small."]}, "run_times": {"this_property": ["r²SCAN single point with electric field gradients, 2 runs (12 atoms): 10 s (720 k-points) and 13 s (360 k-points) on 16 vCPUs (AMD EPYC).", "r²SCAN single point (12 atoms, 360 k-points): 16 s on 16 vCPUs (AMD EPYC).", "Together these used 10 vCPU-minutes."]}}